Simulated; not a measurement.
{"formula": "ErCuW2O8", "space_group": "P-1", "property": "effective masses", "method": {"name": "r²SCAN without spin–orbit coupling or phonons, as the bare bands' conductivity masses, averaged over each edge's carriers at 300 K", "program": "Our DFT code and BoltzTraP2 26.3.1"}, "notes": ["A carrier's mass is the harmonic mean over directions.", "The distance to the next band is the least at one k-point, among the states within 0.1 eV of the edge.", "Spin–orbit coupling on its heavy atoms can change the masses markedly.", "Real 4f levels, which are left out, can lie within the gap, and then take the place of a band edge.", "Coordinates of k are in the reciprocal axes of the conventional cell.", "The remaining notes are on the crystal's structure and ground state.", "Er is calculated as trivalent, with its 4f electrons held in the core, so their moment and levels are left out. Its PAW file is pslibrary's, regenerated with an added f projector that was set by agreement with VASP.", "r²SCAN binds monovalent Cu in oxides too weakly against divalent Cu and the metal, by about 0.1 eV for each Cu atom in our test against measurement. So it makes Cu₂O unstable against CuO and Cu, though the real one is stable.", "r²SCAN puts Cu's and Ag's filled d levels too high, so such a compound's gap is typically 0.8 to 1.5 eV too narrow, and can close.", "The ground state's values with spin–orbit coupling are our DFT code's without it, plus the changes that VASP finds in r²SCAN, since our DFT code can't add it with our PAW files that hold 4f electrons in the core."], "caution": "Some of these results are doubtful; see the notes after them.", "values": {"electron_mass_mₑ": 1.8, "electron_masses_by_direction_mₑ": {"at 21° from [011]": 1.1, "at 15° from c": 1.6, "at 6° from the normal to the bc plane": 6.2}, "electron_density_of_states_mass_mₑ": 3.2, "effective_density_of_conduction_states_at_300_K_per_cm3": 1.4e+20, "conduction_bottom_at": "near k = (0.17, −0.5, 0.52)", "distance_to_the_next_conduction_band_eV": 0.48, "hole_mass_mₑ": 3.7, "hole_masses_by_direction_mₑ": {"at 16° from b": 2.4, "at 7° from the normal to the bc plane": 3.7, "at 6° from c": 8.6}, "hole_density_of_states_mass_mₑ": 3.4, "effective_density_of_valence_states_at_300_K_per_cm3": 1.6e+20, "valence_top_at": "zone-boundary point k = (0.5, −0.5, 0)", "distance_to_the_next_valence_band_eV": 0.6}, "structure": {"cell": {"a": 5, "b": 5.997, "c": 5.982, "alpha": 109.71, "beta": 91.67, "gamma": 113.66}, "sites": [["Er", "1a", 0, 0, 0], ["Cu", "1f", 0.5, 0, 0.5], ["W", "2i", 0.2437, 0.4808, 0.6731], ["O", "2i", 0.0054, 0.2538, 0.7901], ["O", "2i", 0.0334, 0.6953, 0.6705], ["O", "2i", 0.4554, 0.2955, 0.525], ["O", "2i", 0.4869, 0.2628, 0.0689]], "relaxed_in": "r²SCAN", "starting_structure": "a calculated one from the Materials Project"}, "ground_state": {"method": "r²SCAN", "program": "our DFT code", "energy_above_hull_meV_per_atom": 23, "magnetic_order_without_4f_moments": "none"}, "notes_on_the_results": {"notes": ["The gap of these bands, 1.30 eV, is well under HSE06's with spin–orbit coupling, 2.30, so their edges may be other states than the real ones, or have other shapes.", "The remaining notes are on the crystal's structure and ground state.", "Another structure of this formula, one from the Materials Project in space group P2/c, lies 9 meV per atom below the crystal."], "on_the_method": {"known_error": "We have no test on bands as narrow as its holes', whose masses depend strongly on the functional, and whose real carriers often hop as small polarons."}}, "run_times": {"this_property": ["Our DFT code, r²SCAN single point with band energies, 5 runs (12 atoms, 64 k-points): from 11 s (bands at 268 k-points) to 16 s (bands at 320 k-points) on 16 vCPUs (AMD EPYC), summing to 65 s.", "Our DFT code, r²SCAN single point with band energies (12 atoms, 64 k-points, bands at 1 k-point): 10 s on 4 vCPUs (AMD EPYC).", "BoltzTraP2, band interpolation and Boltzmann transport (12 atoms, 3 bands, 699 irreducible k-points): 16 s on 4 vCPUs (Intel Xeon).", "Together these used 19 vCPU-minutes."]}}